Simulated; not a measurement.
{"formula": "Mg2PdAl3", "space_group": "R-3m", "property": "orbital make-up of the electronic states", "method": {"name": "r²SCAN, with Löwdin's projections of the states", "program": "our DFT code", "known_error": "In our tests on 61 crystals, our DFT code and VASP agreed within 0.05 eV on a centre and 1 point on a share nine times in ten, but another choice of orbitals often changes a share by 10 to 60% of itself, and typically moves a centre by 0.1 eV, or by 0.3 for an early metal's d and 0.7 for a metal's p."}, "notes": ["Our DFT code projects the states on free atoms' orbitals, made orthogonal by Löwdin's method, and our own script averages over energy, so counts and shares are approximate.", "A shell's centre is the mean energy of the middle 80% of its filled states, over all its element's atoms, and its marks are the means around their 10% and 90% points. Its count includes its share of the bonds, so a formally empty shell has one too.", "Energies are from the Fermi level, and states are counted down to −12 eV, or −17 for Al 3p. A shell may have gaps between its marks, so its centre is a mean and needn't be a level. Weight in a distant band can pull a mark far out, and the centre too.", "Densities of states are of both spins, and are converged to about 5%, except beside narrow peaks and in dips. Those at the Fermi level are averaged over about 0.1 eV, so beside a steep edge they take in its tail.", "The rest of the states lies in shells that aren't named, such as most elements' outer s, or in no orbital, as between the atoms. Most metals' empty p shells aren't projected on, so their neighbours' counts and shares take in part of that weight."], "structure": {"cell": {"a": 5.32, "c": 12.598}, "sites": [["Mg", "6c", 0, 0, 0.3737], ["Pd", "3a", 0, 0, 0], ["Al", "9d", 0.5, 0, 0.5]], "relaxed_in": "r²SCAN", "starting_structure": "a calculated one, made by putting other elements into a structure from the Materials Project or the Crystallography Open Database and relaxing it with the learned potential PET-OMat"}, "values": {"filled_shells": {"Pd 4d": {"electrons_per_atom": 9.4, "centre_eV": -4.28, "lower_mark_eV": -5.5, "upper_mark_eV": -2.7}, "Al 3p": {"electrons_per_atom": 2.7, "centre_eV": -3.78, "lower_mark_eV": -7.6, "upper_mark_eV": -0.8}}, "states_at_the_fermi_level_per_eV_per_atom": 0.34, "mean_states_per_eV_per_atom_in_ranges_from_the_fermi_level": {"−1.5 to 0 eV": 0.29, "−0.3 to 0 eV": 0.33, "0 to 0.3 eV": 0.34, "0 to 1.5 eV": 0.35}, "shares_at_the_fermi_level_percent": {"Al 3p": 53, "Pd 4d": 8, "the rest": 39}, "states_at_the_fermi_level_per_eV_per_atom_of_its_element": {"Pd 4d": 0.16, "Al 3p": 0.37}}, "ground_state": {"method": "r²SCAN", "program": "our DFT code", "energy_above_hull_meV_per_atom": 36, "magnetic_order": "none"}, "notes_on_the_results": {"notes": ["Within 1.5 eV of the Fermi level the density of states, per eV and atom and averaged over about 0.1 eV, is highest (0.39) at +1.10 eV. Within 1.5 eV of the Fermi level it is lowest (0.25) at −0.60 eV.", "The remaining notes are on the crystal's structure and ground state.", "The crystal lies 36 meV per atom above another structure of this formula, one from Alexandria in space group P6_3/mmc."]}, "run_times": {"this_property": ["Our DFT code, r²SCAN single point with density of states (6 atoms, 8×8×8 k-mesh, 15×15×15 k-mesh for the density of states): 7 s on 16 vCPUs (AMD EPYC)."]}}